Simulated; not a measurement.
{"formula": "Ti4NiPd", "space_group": "P4/mmm", "property": "surface energy and work function", "of": {"face": "(1 0 1)", "termination": "2 Ti, with NiPd at 0.98 Å beneath it as cut"}, "method": {"name": "r²SCAN on a slab", "program": "dft", "known_error": "In our r²SCAN tests, work functions were 0.2 eV too low on average and up to 0.7 (37 faces of 16 crystals), and five elements' mean surface energies within 21% of measurement; compounds' are untested."}, "notes": ["The slab has no spin, so any moment that Ni would take up at the face is left out.", "The surface stress is rough: in our test on one face of a metal, it went from 0.8 to 1.9 N/m with the mesh and the thickness.", "The slab is bare and stoichiometric. A learned potential (PET-OMat) chose its cut and starting positions, from which r²SCAN relaxed it. A reconstruction may have been missed, and no other thickness was tried."], "structure": {"cell": {"a": 3.038, "c": 9.875}, "sites": [["Ti", "2g", 0, 0, 0.3293], ["Ti", "2h", 0.5, 0.5, 0.151], ["Ni", "1a", 0, 0, 0], ["Pd", "1d", 0.5, 0.5, 0.5]], "relaxed_in": "r²SCAN", "starting_structure": "a calculated one from the Open Quantum Materials Database", "slab": {"atoms": 30, "thickness_A": 14.5, "surface_cell": {"a": 3.04, "b": 10.33, "gamma": 90.0}}}, "values": {"surface_energy_J_per_m2": 2.29, "work_function_eV": 3.21, "tensile_surface_stress_averaged_over_directions_N_per_m": 2.7, "outer_atoms_move_out_from_slab_middle_A": {"Ti": -0.14}}, "ground_state": {"method": "r²SCAN", "program": "dft", "energy_above_hull_meV_per_atom": 2, "magnetic_order": "none"}, "notes_on_the_results": {"notes": ["The cut breaks 31.9 Ti–Ti (2.78 to 3.37 Å), 12.7 Ti–Ni (2.61 Å), 12.7 Ti–Pd (2.73 Å), 3.2 Ni–Ni (3.04 Å) and 3.2 Pd–Pd (3.04 Å) bonds per nm², for the two new faces together."]}, "run_times": {"this_property": ["The learned potential PET-OMat, first guess at the structure, which DFT may not use (6 atoms): 7 s on 4 vCPUs (AMD EPYC).", "The learned potential PET-OMat, screening and relaxations of candidate slabs, 3 runs (at most 112 atoms): from 47 s (1 face) to 3.3 min (14 faces) on 16 vCPUs, summing to 4.9 min.", "r²SCAN relaxation in a fixed cell, 5 runs (cell with vacuum): from 31 s (12 atoms, 144 k-points, 4 steps) to 2.3 min (60 atoms, 24 k-points, 6 steps) on 16 vCPUs, summing to 6.3 min.", "r²SCAN single point, 4 runs: from 15 s (6 atoms, 2,268 k-points) to 38 s (12 atoms, 324 k-points, cell with vacuum) on 4 vCPUs (AMD EPYC), summing to 1.8 min.", "r²SCAN single point, 6 runs: from 17 s (12 atoms, 1,188 k-points) to 96 s (60 atoms, 54 k-points, cell with vacuum) on 16 vCPUs, summing to 4.8 min.", "Together these used 4.4 vCPU-hours.", "These runs were for 5 cuts of its faces together."]}}